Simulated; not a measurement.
{"formula": "Nb3Mo3SnSi", "space_group": "R3", "property": "relaxed structure and formation energy", "method": {"name": "r²SCAN", "program": "dft", "known_error": "On alloys and other crystals with few anions or none in our tests, it missed measured formation enthalpies by 0.05 eV per atom and volumes by 1.5% on average. Its competing phases and elements may have used any of our builds. Put on one zero, their energies agreed within 0.13 meV per atom in nine of ten, but about one magnetic run in fifty ended in another state."}, "notes": ["A learned potential took the relaxation's first steps, and DFT finished it. No distortion of lower symmetry was looked for, except any that an order of spins or orbitals brings, so the crystal may be unstable against one.", "The values with spin–orbit coupling rest on a further run, with no atom moved. All the others leave it out.", "The hull is built from a list of measured and predicted phases of these elements, in the same method. Most of those were relaxed by a learned potential and then loosely by DFT, which in a few left the potential's cell as it was.", "In our tests the cohesive energies of 22 transition metals missed by 0.4 eV per atom on average, and a compound carries its elements' errors in proportion.", "The states at the Fermi level are averaged over about 0.1 eV.", "Our list of phases has no other structure of this formula, so none was compared.", "The relaxed crystal is itself among the listed phases, one from the Materials Project.", "r²SCAN puts grey tin, the reference for Sn, about 0.1 eV per atom too far below white tin, the metal (against the real difference in Mehl et al., arXiv:2010.07168). So a metal's formation energy can be about 0.1 eV too high for each Sn atom, as our fit to measured intermetallics also finds, with a wide scatter. That changes its energy above the hull only where elemental Sn is a competing phase."], "values": {"formation_energy_eV_per_atom": -0.272, "energy_above_hull_meV_per_atom": 41, "cohesive_energy_eV_per_atom": 5.79, "band_gap_eV": 0.0, "states_at_fermi_level_per_eV_per_atom": 0.38, "unenhanced_sommerfeld_coefficient_mJ_per_K2_per_mol_of_atoms": 0.9, "density_g_per_cm3": 8.97, "volume_Å3_per_atom": 16.51, "magnetic_order": "none", "formation_energy_with_spin_orbit_eV_per_atom": -0.272, "band_gap_with_spin_orbit_eV": 0.0, "states_at_fermi_level_with_spin_orbit_per_eV_per_atom": 0.38, "dimensions_of_bonding": 3, "is_polar": true, "nearest_neighbours_Å": {"Nb–Mo": 2.49, "Nb–Si": 2.82, "Mo–Sn": 2.85}, "neighbours": {"Nb": "6 Mo (2 at 2.49 to 2.60 and 4 at 3.11 to 3.13 Å), 2 Si at 2.82 and 2.84 Å, 2 Sn at 2.86 and 2.87 Å and 4 Nb (2 at 3.12 and 2 at 3.13 Å)", "Mo": "6 Nb (2 at 2.49 to 2.60 and 4 at 3.11 to 3.13 Å), 2 Si at 2.83 and 2.84 Å, 2 Sn at 2.85 and 2.86 Å and 4 Mo (2 at 3.11 and 2 at 3.12 Å)", "Sn": "6 Mo (3 at 2.85 and 3 at 2.86 Å) and 6 Nb (3 at 2.86 and 3 at 2.87 Å) [icosahedron]", "Si": "6 Nb (3 at 2.82 and 3 at 2.84 Å) and 6 Mo (3 at 2.83 and 3 at 2.84 Å) [icosahedron]"}, "lowest_mixture_of_other_formulas": [{"formula": "Nb2MoSn", "space_group": "P4_2/mmc", "share_of_atoms": 0.483, "formation_energy_eV_per_atom": -0.186, "structure_is_by_analogy": true}, {"formula": "NbMoSi", "space_group": "P-62m", "share_of_atoms": 0.375, "formation_energy_eV_per_atom": -0.586, "structure_is_from": "OQMD"}, {"formula": "NbMo15", "space_group": "Pm-3m", "share_of_atoms": 0.138, "formation_energy_eV_per_atom": -0.026, "structure_is_by_analogy": true}, {"formula": "Sn", "share_of_atoms": 0.004}], "energy_above_that_mixture_meV_per_atom": 41}, "structure": {"cell": {"a": 7.198, "c": 8.831}, "sites": [["Nb", "9b", 0.0047, 0.7513, 0], ["Mo", "9b", 0.0855, 0.4159, 0.1629], ["Sn", "3a", 0, 0, 0.7469], ["Si", "3a", 0, 0, 0.248]], "relaxed_in": "r²SCAN", "before_relaxation": {"source": "a calculated one from the Materials Project", "space_group": "R3", "cell": {"a": 7.246, "c": 8.897}, "sites": [["Nb", "9b", 0.0043, 0.7511, 0], ["Mo", "9b", 0.0856, 0.4156, 0.1629], ["Sn", "3a", 0, 0, 0.747], ["Si", "3a", 0, 0, 0.2481]]}}, "notes_on_the_results": {"notes": ["The formation energy is relative to bcc Nb, bcc Mo, grey Sn and diamond Si.", "No lower state came from starting with parallel spins."]}, "run_times": {"relaxation_and_ground_state": ["r²SCAN single point, 5 runs (8 atoms): from 6 s (250 k-points, light settings) to 30 s (686 k-points) on 4 vCPUs, summing to 71 s.", "r²SCAN relaxation (8 atoms, 320 k-points, 6 steps): 33 s on 4 vCPUs (Intel Xeon 6975P-C).", "r²SCAN single point with band energies (8 atoms, 432 k-points, bands at 266 k-points): 27 s on 4 vCPUs (AMD EPYC 9R45).", "r²SCAN single point with density of states (8 atoms, 128 k-points, 1,024-point k-mesh for the density of states): 15 s on 4 vCPUs (AMD EPYC 9R45).", "r²SCAN+SOC single point with density of states (8 atoms, 128 k-points, 1,024-point k-mesh for the density of states): 4 s on one H100 GPU.", "Together these used 9.7 vCPU-minutes and 4 s of an H100."]}}